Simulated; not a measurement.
{"material": "amorphous As₃₇Ge₃₂Te₃₁", "family": "selector and phase-change alloys", "design": {"base": "Ge", "second": "As", "second_percent": 37, "third": "Te", "third_percent": 31, "fourth": null, "fourth_percent": 0}, "nominal_atomic_percent": {"As": 37.0, "Ge": 32.0, "Te": 31.0}, "method": "One cell of this glass, which learned potentials quenched from the melt and DFT then relaxed. One cell's values scatter about the glass's. The melts were cooled under a load, which was chosen to bring six trial glasses near their measured densities. So fast a quench leaves more disorder than a real glass has, and the composition may really crystallise or unmix. VASP then calculated the cells in r²SCAN+rVV10 at one k-point, without spin. A cell counts as relaxed if no force is over 0.15 eV/Å. A learned potential proposes how the ions follow a strain or a field, and directions in which it slides are pinned. That can leave one cell's modulus a fifth too high. The moduli are Voigt's averages, an upper bound. Neighbours are counted within 0.4 Å of the sum of their covalent radii but not across four-membered rings, and their means are over the atoms. The mean bond length averages each kind of bond's median. The formation energy is from the elements' crystals and molecules, whose runs had their own cutoff and k-meshes, with no correction. The electrons' responses are plain r²SCAN's. The spectrum is of independent electrons on a finer mesh, with the empty bands raised by HSE06's shift. Tauc's line is fitted where α is 100,000 to 400,000 per cm. The index is at 1550 nm, from that spectrum alone. The index leaves out the defects' absorption, below the Tauc gap or under 0.25 eV in r²SCAN. A nearly gapless cell's index can be a fifth from the others'.", "check_against_measurements": {"summary": "Against measurements on chalcogenide films and glasses, this method's mean error, and its root-mean-square error in a change, were: density 3% low and 4% (32 cases, and 1 with no value); Young's modulus 14% low and 20% (32 cases); index 7% high and 11% (18 cases); dielectric constant κ 4% high and 24% (8 cases, and 2 with no value); Tauc gap 22% low and 29% (27 cases). Over amorphous materials of all sorts, they were 1% high and 2% for 50 bond lengths, and 1% high and 13% for 53 coordination numbers. Between like materials the Tauc gap did no better than predicting no change. There were too few cases to judge dielectric constant κ. No formation energy or thermal conductivity was compared.", "properties": {"density": {"bar": "met", "least_change_taken_as_resolved": "10%"}, "Young's modulus": {"bar": "missed, with an error in a change of 20%, against a bar of 13% and 44% for predicting no change", "least_change_taken_as_resolved": "22%"}, "refractive index": {"bar": "missed, with an error in a change of 11%, against a bar of 3.5% and 22% for predicting no change", "least_change_taken_as_resolved": "13%"}, "mean bond length": {"bar": "missed, with an error in a change of 2.7% among films, against a bar of 2% and 22% for predicting no change", "least_change_taken_as_resolved": "4%"}, "mean coordination number": {"bar": "missed, with an error in a change of 13% (15% among films), against a bar of 10% and 69% for predicting no change", "least_change_taken_as_resolved": "17%"}}, "failed": {"Tauc gap, between like materials": "an error in a change of 29%, against a bar of 9% and 24% for predicting no change"}}, "atoms_in_the_cell": {"As": 38, "Ge": 33, "Te": 32}, "density_g_per_cm3": 5.027, "youngs_modulus_gpa": 26.624, "mean_coordination": 2.99, "mean_bond_length_angstrom": 2.561, "formation_energy_ev_per_atom": 0.082, "static_dielectric_constant": 21.14, "refractive_index": 4.285, "tauc_gap_ev": 0.589, "bulk_modulus_gpa": 18.341, "shear_modulus_gpa": 10.581, "electronic_dielectric_constant": 14.962, "hse06_gap_between_levels_at_gamma_ev": 0.599, "failures": [], "structure_from_the_learned_potential": {"cubic_cell_side_angstrom": 14.496, "positions_angstrom": {"As": [[8.589, 5.863, 9.647], [10.031, 13.123, 4.454], [12.085, 5.78, 7.403], [12.488, 1.825, 12.081], [2.053, 0.259, 2.362], [1.348, 3.76, 10.997], [8.048, 8.049, 10.659], [3.243, 0.137, 7.281], [4.139, 0.233, 4.959], [8.768, 7.951, 0.139], [3.748, 8.206, 14.296], [13.111, 0.363, 6.374], [5.047, 6.142, 0.265], [11.613, 2.713, 1.294], [13.588, 2.472, 7.614], [7.773, 4.737, 2.67], [13.972, 14.292, 11.815], [8.595, 9.886, 9.04], [5.013, 13.013, 7.919], [13.834, 11.989, 1.525], [11.355, 0.997, 14.085], [9.864, 3.095, 9.688], [12.221, 11.846, 9.162], [10.363, 5.014, 11.202], [10.672, 9.125, 8.022], [2.97, 1.852, 10.743], [6.567, 0.568, 4.943], [13.655, 13.857, 9.398], [13.968, 10.155, 9.686], [4.805, 7.199, 4.471], [1.277, 6.824, 2.363], [1.156, 6.245, 6.354], [14.112, 7.979, 5.595], [11.109, 14.352, 2.678], [10.884, 0.955, 10.378], [6.567, 2.238, 8.677], [12.881, 12.424, 13.015], [13.113, 0.738, 3.82]], "Ge": [[9.932, 6.827, 7.853], [9.092, 1.698, 13.583], [4.458, 9.968, 4.756], [1.903, 7.257, 12.883], [0.217, 13.429, 3.277], [5.624, 7.836, 10.249], [10.585, 0.183, 6.275], [3.625, 12.337, 4.448], [13.175, 10.332, 3.161], [1.527, 10.682, 1.063], [14.378, 4.085, 5.859], [4.142, 2.111, 8.507], [2.649, 5.985, 4.285], [9.096, 5.579, 0.724], [2.912, 5.332, 10.02], [6.802, 0.133, 7.367], [3.621, 3.648, 4.075], [11.369, 3.467, 7.784], [13.988, 2.696, 2.271], [13.548, 6.786, 3.526], [12.052, 8.661, 10.0], [5.754, 5.966, 6.526], [6.463, 3.387, 0.961], [2.278, 13.913, 11.818], [6.14, 6.65, 2.412], [6.47, 0.925, 10.735], [11.174, 11.762, 11.433], [7.242, 9.18, 7.134], [6.899, 7.061, 13.247], [5.162, 8.092, 7.851], [14.283, 10.555, 12.135], [8.758, 0.411, 11.567], [9.652, 1.964, 2.855]], "Te": [[3.993, 2.749, 1.711], [9.069, 13.54, 8.106], [1.182, 9.176, 3.741], [5.271, 5.389, 11.071], [1.142, 12.241, 5.407], [3.205, 9.587, 7.109], [1.547, 2.255, 4.898], [11.92, 11.418, 5.237], [8.213, 4.182, 13.028], [7.699, 0.893, 1.14], [1.533, 12.736, 9.503], [4.935, 2.168, 12.474], [8.353, 7.113, 5.787], [11.823, 8.288, 2.318], [6.874, 10.961, 5.337], [11.657, 5.154, 0.401], [1.585, 4.674, 13.434], [0.522, 0.924, 0.356], [3.446, 12.568, 1.757], [9.757, 2.642, 5.88], [12.791, 6.115, 9.965], [10.88, 9.281, 12.237], [3.155, 4.354, 7.617], [2.017, 7.753, 10.296], [5.407, 9.284, 12.52], [5.939, 3.192, 5.381], [2.163, 11.195, 12.928], [8.776, 12.413, 12.188], [12.32, 4.621, 4.25], [14.085, 8.306, 13.533], [5.123, 13.156, 10.545], [7.568, 8.826, 2.264]]}}, "structure_relaxed_by_dft": {"cubic_cell_side_angstrom": 14.551, "positions_angstrom": {"As": [[8.665, 5.882, 9.654], [9.666, 13.394, 4.44], [12.218, 5.823, 7.464], [12.598, 1.746, 12.211], [2.051, 0.215, 2.353], [1.367, 3.827, 10.965], [8.12, 8.05, 10.68], [3.252, 0.165, 7.238], [4.161, 0.255, 4.913], [8.751, 8.092, 0.231], [3.76, 8.303, 14.356], [12.984, 0.275, 6.337], [5.067, 6.265, 0.287], [11.61, 2.765, 1.287], [13.586, 2.391, 7.571], [7.765, 4.784, 2.647], [14.075, 14.254, 11.964], [8.657, 9.891, 9.071], [5.008, 13.069, 7.794], [13.746, 11.903, 1.676], [11.374, 0.981, 14.178], [9.952, 3.113, 9.791], [12.255, 11.886, 9.251], [10.412, 5.048, 11.293], [10.766, 9.159, 8.101], [2.947, 1.855, 10.742], [6.613, 0.594, 4.938], [13.67, 13.91, 9.495], [14.011, 10.235, 9.747], [4.848, 7.091, 4.637], [1.427, 6.758, 2.392], [1.177, 6.223, 6.342], [14.28, 8.063, 5.554], [10.98, 14.428, 2.687], [10.963, 0.982, 10.479], [6.608, 2.179, 8.741], [12.958, 12.406, 13.162], [13.03, 0.66, 3.835]], "Ge": [[10.044, 6.854, 7.887], [9.128, 1.783, 13.634], [4.503, 9.853, 4.606], [1.969, 7.34, 12.84], [0.168, 13.449, 3.266], [5.662, 7.901, 10.306], [10.455, 0.303, 6.237], [3.657, 12.348, 4.515], [13.141, 10.367, 3.561], [1.361, 10.654, 1.15], [14.394, 4.067, 5.85], [4.182, 2.119, 8.52], [2.701, 5.875, 4.346], [9.095, 5.686, 0.729], [2.97, 5.397, 9.981], [6.86, 0.128, 7.381], [3.639, 3.535, 4.118], [11.424, 3.528, 7.854], [13.993, 2.687, 2.387], [13.68, 6.859, 3.483], [12.138, 8.68, 10.081], [5.939, 5.866, 6.684], [6.442, 3.501, 0.879], [2.468, 13.812, 11.712], [6.105, 6.69, 2.505], [6.505, 0.82, 10.766], [11.226, 11.773, 11.562], [7.323, 9.191, 7.111], [6.918, 7.179, 13.363], [5.258, 8.081, 7.886], [14.389, 10.597, 12.215], [8.812, 0.409, 11.662], [9.653, 2.076, 2.823]], "Te": [[3.947, 2.924, 1.653], [9.145, 13.626, 8.178], [1.394, 9.094, 3.691], [5.281, 5.461, 11.155], [1.124, 12.273, 5.411], [3.292, 9.481, 7.016], [1.416, 2.217, 4.825], [11.378, 11.573, 5.24], [8.212, 4.283, 13.023], [7.698, 0.99, 1.122], [1.509, 12.796, 9.402], [4.923, 2.08, 12.471], [8.532, 7.141, 5.789], [11.946, 8.332, 2.255], [6.902, 10.991, 5.349], [11.657, 5.215, 0.407], [1.662, 4.739, 13.4], [0.578, 1.055, 0.359], [3.364, 12.534, 1.784], [9.742, 2.836, 5.962], [12.963, 6.164, 10.001], [10.956, 9.267, 12.341], [3.33, 4.408, 7.586], [2.088, 7.832, 10.241], [5.443, 9.407, 12.595], [6.097, 3.191, 5.301], [2.198, 11.265, 13.035], [8.838, 12.471, 12.345], [12.4, 4.693, 4.212], [14.161, 8.311, 13.536], [5.183, 13.064, 10.429], [7.565, 8.852, 2.417]]}}, "run_times": ["melt and quench on a learned NEP in LAMMPS, and an anneal on PET-MAD-S 1.6, 6 runs (97 to 103 atoms): 855 to 1,294 s each on 4 vCPUs (AMD EPYC).", "r²SCAN+rVV10 relaxation in VASP, 6 runs (97 to 103 atoms): 460 to 2,502 s each on 16 vCPUs (AMD EPYC, Intel Xeon).", "r²SCAN response to a field in VASP, 4 runs (97 to 103 atoms): 1,458 to 4,630 s each on 16 vCPUs (AMD EPYC, Intel Xeon).", "r²SCAN+rVV10 force constants in VASP, 4 runs (97 to 103 atoms): 413 to 807 s each on 16 vCPUs (AMD EPYC, Intel Xeon).", "r²SCAN+rVV10 elastic constants in VASP, 6 runs (97 to 103 atoms): 541 to 870 s each on 16 vCPUs (AMD EPYC, Intel Xeon).", "HSE06 levels in VASP, 4 runs (97 to 103 atoms): 185 to 278 s each on 16 vCPUs (AMD EPYC).", "r²SCAN optical spectrum in VASP, 4 runs (97 to 103 atoms): 397 to 654 s each on 16 vCPUs (AMD EPYC, Intel Xeon)."]}